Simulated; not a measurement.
{"formula": "Pd5SnSi", "space_group": "P4/mmm", "property": "surface energy and work function", "of": {"face": "(1 0 0)", "termination": "half a plane of Pd2Sn, with Pd3Si at 1.99 Å beneath it as cut"}, "method": {"name": "r²SCAN on a slab", "program": "dft", "known_error": "In our r²SCAN tests, work functions were 0.2 eV too low on average and up to 0.7 (37 faces of 16 crystals), and five elements' mean surface energies within 21% of measurement; compounds' are untested."}, "notes": ["The surface stress is rough: in our test on one face of a metal, it went from 0.8 to 1.9 N/m with the mesh and the thickness.", "The cut leaves half of one plane on each side, and a face that ends in a whole plane can have very different values.", "The cut breaks 25.4 Pd–Pd (2.81 to 2.86 Å), 14.5 Pd–Sn (2.81 to 2.86 Å) and 7.3 Pd–Si (2.44 Å) bonds per nm², for the two new faces together.", "The slab is bare and stoichiometric. A learned potential (PET-OMat) chose its cut and starting positions, from which r²SCAN relaxed it. A reconstruction may have been missed, and no other thickness was tried.", "The values leave out spin–orbit coupling."], "structure": {"cell": {"a": 3.972, "c": 6.944}, "sites": [["Pd", "1a", 0, 0, 0], ["Pd", "4i", 0, 0.5, 0.2957], ["Sn", "1c", 0.5, 0.5, 0], ["Si", "1b", 0, 0, 0.5]], "relaxed_in": "r²SCAN", "starting_structure": "a calculated one from the Materials Project", "slab": {"atoms": 56, "thickness_A": 15.9, "surface_cell": {"a": 3.97, "b": 13.89, "gamma": 90.0}}}, "values": {"surface_energy_J_per_m2": 1.57, "work_function_eV": 4.45, "tensile_surface_stress_averaged_over_directions_N_per_m": 1.3, "outer_atoms_move_out_from_slab_middle_A": {"Pd": -0.14, "Sn": -0.1}}, "ground_state": {"method": "r²SCAN", "program": "dft", "energy_above_hull_meV_per_atom": 0, "magnetic_order": "none"}, "notes_on_the_results": {"notes": ["Another cut of this face gives 1.55 J/m², as the mean of its two sides."]}, "run_times": {"this_property": ["The learned potential PET-OMat, first guess at the structure, which DFT may not use (7 atoms): 12 s on 4 vCPUs (AMD EPYC).", "The learned potential PET-OMat, screening and relaxations of candidate slabs, 3 runs (at most 112 atoms): from 41 s (1 face) to 4.0 min (13 faces) on 16 vCPUs, summing to 5.4 min.", "r²SCAN relaxation in a fixed cell, 5 runs (cell with vacuum): from 26 s (28 atoms, 49 k-points, 4 steps) to 1.9 min (56 atoms, 30 k-points, 5 steps) on 16 vCPUs (AMD EPYC), summing to 5.5 min.", "r²SCAN single point, 8 runs: from 14 s (14 atoms, 10×10×10 k-mesh) to 1.8 min (56 atoms, 56 k-points, cell with vacuum) on 16 vCPUs (AMD EPYC), summing to 7.2 min.", "r²SCAN single point, 2 runs (7 atoms): 53 s (1,904 k-points) and 73 s (1,862 k-points) on 4 vCPUs (AMD EPYC).", "Together these used 5.0 vCPU-hours.", "These runs were for 5 cuts of its faces together."]}}